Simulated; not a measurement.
{"material": "amorphous SiO₂/largely crystalline HfO₂ with an oxide layer of 75% Ge and 25% Ce", "family": "dipole layers between amorphous silica and largely crystalline hafnia", "design": {"dopant": "Ge", "codopant": "Ce", "share": 25}, "added_cations_1e14_per_cm2": {"Ce": 1.81, "Ge": 5.44}, "method": "Learned potentials made this structure. NEP89 quenched the two films, and PET-MAD relaxed them, and then, with every mass set to 25 u, melted the middle of the stack at 5000 K, held it at 3200 K for 4.5 ps, cooled it to 1400 K in 9 ps and then to 100 K, and relaxed it. r²SCAN at 500 eV (PAW, Γ point, dipole correction) then relaxed it for up to 12 steps, towards 0.12 eV/Å. Atoms tagged 0 stayed where the potentials put them, and those tagged 2 moved as one body. The undoped stacks' and crystalline oxides' values were calculated beforehand in the DFT code, with the same PAW files. A threshold shift is the vacuum step of a blank, which is the same stack with a layer of HfO₂, less this stack's.", "check_against_measurements": "This method missed its check: for six elements, differences between mean shifts were 0.32 V off, where 0.25 was allowed and predicting no change gives 0.44. That supports a large change's direction, and not its size. The other quantities are unchecked. No measured shift was compared for Ce. No measured shift was compared for Ge.", "limits": "There is no silicon channel, gate metal or fixed charge, and the layer was put at the interface by hand. The potentials have no explicit long-range electrostatics. PET-MAD's energies favour large dipoles more than r²SCAN's do, so it probably exaggerates differences between layers. The slab's free faces can set its gap. The melt's height is fixed by an assumed volume for each oxide, which the added thickness mostly repeats.", "note": "This is one small glass. Its step scatters from glass to glass by 0.6 to 1.2 V, depending on the layer, so only the mean of many is a prediction. A state's shares are as the DFT code divides it among the atoms, and another division would give other shares.", "zero_of_the_shifts": "The blank only adds HfO₂ to HfO₂, which should shift nothing, yet its vacuum step lies 0.26 ± 0.05 V from that of the stack with no layer, for an unknown cause. So the zero of these shifts is unsure by about that much, and those from the blank were mostly more negative than the measured ones.", "threshold_shift_of_all_cells_V": {"mean": -0.281, "standard_error": 0.07, "cells": 121, "mean_from_the_stack_with_no_layer": -0.006}, "r2SCAN": {"vacuum_step_hafnia_less_silica_eV": 0.786, "slab_gap_eV": 1.014, "highest_filled_state_shares": {"Si": 0.01, "O": 0.95, "Hf": 0.03, "Ce": 0.0, "Ge": 0.01}, "lowest_empty_state_shares": {"Si": 0.0, "O": 0.03, "Hf": 0.0, "Ce": 0.97, "Ge": 0.0}, "threshold_shift_V": -1.637, "largest_force_left_eV_per_angstrom": 0.093, "dopants": {"Ce": {"effective_coordination_number": 3.94, "oxygen_bond_angstrom": 2.153, "share_of_its_oxygens_on_Si": 0.44, "share_of_its_oxygens_on_Hf": 0.44}, "Ge": {"effective_coordination_number": 4.06, "oxygen_bond_angstrom": 1.765, "share_of_its_oxygens_on_Si": 0.43, "share_of_its_oxygens_on_Hf": 0.39}}, "Si_O_Si_bridges": 39, "oxygens_on_one_Si": 17, "O_O_bonds": 0}, "structure_from_the_learned_potentials": {"cell_angstrom": [10.5, 10.5, 29.0], "elements": "Si O Si O O O O O O Si O O O O Si Si O Si O Si O O O O Si O Si Si O O Si O O Si Si Si O O O Si O Si O O O Si Si Si Si O O O O O O O O O O O Si Si O O Si O O Si O O O O O O O Hf Hf O O Hf O O O Hf O O Hf O Hf O O Hf O Hf O O Hf Hf O O Hf O O Hf O O O O Hf Hf Hf O O O O O Hf O Hf O O O O O O O O Hf Hf O O O Hf Hf Hf O O O O O O Hf Hf O Ce O O O Ge Ge Ge O O O O Ge O Ge O O O O Ge O O Ce O O", "tags": "000101000011010100011110011110011111011001010010000110010001110111100011112121111121212121212111112212112121222211122122222112111221221212221222111111111111111111111111", "positions_angstrom": [[9.522, 5.212, 6.294], [1.116, 10.161, 7.505], [8.882, 2.516, 6.288], [4.363, 8.51, 12.51], [2.77, 6.05, 5.462], [7.408, 4.281, 15.205], [8.828, 3.955, 5.511], [6.67, 3.954, 8.86], [2.35, 8.626, 5.58], [1.227, 9.735, 5.915], [2.767, 6.467, 11.352], [8.727, 7.24, 10.28], [7.623, 1.512, 6.021], [6.566, 8.663, 10.891], [9.323, 7.994, 6.234], [2.774, 5.014, 8.988], [2.025, 3.406, 5.2], [4.542, 7.228, 8.745], [2.175, 1.933, 7.25], [3.569, 1.231, 13.617], [8.361, 5.808, 12.536], [0.047, 1.098, 9.113], [3.149, 6.302, 18.245], [5.944, 7.46, 7.926], [6.15, 8.318, 6.546], [4.818, 0.088, 10.939], [9.668, 7.624, 16.393], [0.48, 7.317, 8.866], [2.778, 0.952, 9.576], [8.635, 5.38, 7.662], [1.447, 2.0, 5.793], [8.935, 9.9, 10.388], [7.829, 1.753, 9.968], [8.171, 8.632, 11.022], [9.125, 5.855, 11.115], [3.93, 1.384, 10.662], [1.71, 0.561, 5.072], [5.059, 2.536, 10.316], [6.733, 6.935, 14.48], [3.375, 7.465, 6.03], [9.518, 6.581, 5.452], [7.266, 3.078, 16.31], [7.717, 8.217, 6.126], [4.229, 5.751, 9.31], [3.365, 7.484, 7.656], [2.111, 4.739, 6.176], [1.364, 7.187, 11.472], [8.258, 4.146, 8.637], [6.875, 0.624, 7.187], [3.033, 4.495, 7.471], [9.944, 7.774, 7.74], [6.821, 9.039, 18.524], [5.057, 0.643, 13.781], [5.924, 9.937, 6.639], [8.842, 2.826, 7.885], [0.195, 6.063, 11.447], [4.935, 7.755, 5.575], [0.576, 4.932, 6.674], [10.242, 9.147, 5.546], [0.918, 8.166, 10.126], [8.951, 0.634, 9.327], [6.41, 2.426, 9.426], [5.98, 1.523, 8.179], [1.395, 6.03, 8.801], [5.013, 9.009, 11.12], [8.9, 4.599, 10.093], [8.487, 8.554, 12.59], [1.67, 0.915, 8.403], [10.326, 1.927, 5.916], [8.086, 10.448, 8.032], [2.531, 3.926, 10.1], [4.273, 8.331, 9.862], [7.018, 3.715, 17.811], [4.978, 5.256, 16.209], [1.465, 4.674, 23.923], [1.565, 10.496, 18.533], [8.471, 6.119, 22.393], [9.529, 7.71, 14.749], [4.765, 8.88, 19.856], [1.417, 4.972, 18.35], [1.92, 4.517, 13.287], [10.296, 6.418, 18.8], [6.714, 2.283, 21.917], [10.165, 2.534, 19.743], [1.459, 2.23, 23.861], [5.153, 10.121, 16.442], [3.214, 3.526, 23.5], [1.541, 6.426, 20.366], [6.715, 3.533, 23.504], [1.325, 8.844, 19.745], [4.968, 9.924, 23.92], [4.81, 5.086, 18.194], [10.212, 7.526, 21.902], [8.507, 5.271, 18.557], [10.234, 0.93, 18.265], [0.216, 2.064, 14.557], [1.57, 3.456, 14.892], [3.17, 7.642, 19.733], [6.718, 10.253, 22.107], [8.471, 9.931, 23.918], [6.756, 2.478, 19.757], [3.218, 4.997, 22.108], [5.98, 2.207, 15.852], [6.554, 7.534, 19.817], [10.215, 10.252, 22.096], [1.449, 3.607, 19.927], [3.213, 2.276, 21.912], [6.571, 6.177, 18.374], [4.969, 0.867, 22.398], [10.218, 8.78, 23.486], [1.466, 0.864, 22.385], [10.207, 2.28, 21.906], [3.287, 1.011, 18.366], [8.78, 6.391, 16.852], [2.509, 0.002, 13.539], [8.467, 2.238, 23.869], [4.969, 6.115, 22.396], [9.134, 8.792, 19.833], [3.22, 8.778, 23.49], [6.729, 7.531, 21.911], [3.222, 7.524, 21.907], [3.22, 10.249, 22.099], [4.962, 4.676, 23.928], [3.188, 3.774, 18.16], [8.408, 3.625, 20.032], [1.468, 7.483, 23.855], [5.02, 1.142, 20.243], [8.469, 10.202, 18.645], [5.1, 10.329, 18.447], [8.478, 7.487, 23.868], [6.718, 5.004, 22.114], [1.327, 10.198, 16.414], [8.466, 0.871, 22.391], [1.468, 6.11, 22.389], [3.293, 2.53, 19.754], [4.961, 2.233, 23.873], [8.502, 1.058, 20.257], [4.974, 7.484, 23.866], [8.468, 4.681, 23.925], [10.217, 4.997, 22.104], [8.238, 6.345, 20.298], [6.724, 8.781, 23.496], [10.214, 3.527, 23.496], [1.469, 9.924, 23.91], [3.545, 4.546, 12.066], [5.106, 3.655, 19.732], [4.848, 6.359, 20.234], [10.093, 3.924, 18.24], [8.25, 7.195, 13.693], [6.023, 0.549, 15.274], [10.488, 7.647, 20.044], [1.47, 1.13, 20.236], [9.255, 9.139, 16.965], [3.114, 8.146, 15.017], [3.036, 8.919, 17.889], [6.032, 5.33, 14.843], [8.598, 2.161, 16.343], [2.132, 8.616, 16.381], [7.645, 0.072, 14.842], [0.813, 7.484, 16.603], [6.794, 1.02, 18.336], [3.379, 1.952, 12.095], [2.898, 8.814, 13.431], [1.412, 8.207, 12.712], [3.189, 2.342, 14.687], [9.652, 0.57, 15.471], [1.378, 4.613, 16.392], [5.134, 4.903, 13.377]]}, "structure_after_r2SCAN": {"cell_angstrom": [10.5, 10.5, 29.0], "elements": "Si O Si O O O O O O Si O O O O Si Si O Si O Si O O O O Si O Si Si O O Si O O Si Si Si O O O Si O Si O O O Si Si Si Si O O O O O O O O O O O Si Si O O Si O O Si O O O O O O O Hf Hf O O Hf O O O Hf O O Hf O Hf O O Hf O Hf O O Hf Hf O O Hf O O Hf O O O O Hf Hf Hf O O O O O Hf O Hf O O O O O O O O Hf Hf O O O Hf Hf Hf O O O O O O Hf Hf O Ce O O O Ge Ge Ge O O O O Ge O Ge O O O O Ge O O Ce O O", "tags": "000101000011010100011110011110011111011001010010000110010001110111100011112121111121212121212111112212112121222211122122222112111221221212221222111111111111111111111111", "positions_angstrom": [[9.522, 5.212, 6.294], [1.116, 10.161, 7.505], [8.882, 2.516, 6.288], [4.366, 8.49, 12.51], [2.77, 6.05, 5.462], [7.289, 4.153, 15.147], [8.828, 3.955, 5.511], [6.67, 3.954, 8.86], [2.35, 8.626, 5.58], [1.227, 9.735, 5.915], [2.723, 6.403, 11.339], [8.716, 7.21, 10.258], [7.623, 1.512, 6.021], [6.556, 8.627, 10.847], [9.323, 7.994, 6.234], [2.78, 5.005, 9.003], [2.025, 3.406, 5.2], [4.542, 7.228, 8.745], [2.175, 1.933, 7.25], [3.576, 1.194, 13.606], [8.28, 5.744, 12.494], [0.044, 1.086, 9.114], [3.074, 6.094, 18.233], [5.944, 7.46, 7.926], [6.15, 8.318, 6.546], [4.837, 0.058, 10.9], [9.61, 7.388, 16.377], [0.445, 7.284, 8.894], [2.794, 0.926, 9.55], [8.635, 5.38, 7.662], [1.447, 2.0, 5.793], [8.925, 9.869, 10.394], [7.834, 1.737, 9.964], [8.156, 8.592, 11.023], [9.098, 5.827, 11.116], [3.944, 1.352, 10.643], [1.71, 0.561, 5.072], [5.075, 2.507, 10.328], [6.63, 6.842, 14.454], [3.375, 7.465, 6.03], [9.518, 6.581, 5.452], [7.181, 2.956, 16.268], [7.717, 8.217, 6.126], [4.237, 5.745, 9.287], [3.365, 7.484, 7.656], [2.111, 4.739, 6.176], [1.348, 7.169, 11.485], [8.258, 4.146, 8.637], [6.875, 0.624, 7.187], [3.033, 4.495, 7.471], [9.944, 7.774, 7.74], [6.725, 8.821, 18.495], [5.061, 0.601, 13.756], [5.924, 9.937, 6.639], [8.842, 2.826, 7.885], [0.153, 6.071, 11.468], [4.935, 7.755, 5.575], [0.576, 4.932, 6.674], [10.242, 9.147, 5.546], [0.911, 8.145, 10.133], [8.949, 0.609, 9.343], [6.416, 2.42, 9.432], [5.98, 1.523, 8.179], [1.382, 6.012, 8.801], [5.012, 8.982, 11.121], [8.915, 4.574, 10.081], [8.422, 8.467, 12.594], [1.67, 0.915, 8.403], [10.326, 1.927, 5.916], [8.086, 10.448, 8.032], [2.548, 3.881, 10.079], [4.253, 8.313, 9.866], [6.937, 3.543, 17.778], [4.889, 5.158, 16.231], [1.384, 4.424, 23.905], [1.468, 10.257, 18.519], [8.389, 5.869, 22.375], [9.476, 7.516, 14.724], [4.679, 8.642, 19.828], [1.357, 4.754, 18.424], [1.709, 4.489, 13.305], [10.213, 6.248, 18.744], [6.632, 2.033, 21.899], [10.083, 2.294, 19.74], [1.378, 1.98, 23.843], [5.025, 9.98, 16.407], [3.133, 3.276, 23.482], [1.463, 6.149, 20.326], [6.634, 3.283, 23.486], [1.213, 8.594, 19.719], [4.887, 9.674, 23.902], [4.747, 4.892, 18.24], [10.131, 7.276, 21.884], [8.449, 5.062, 18.54], [10.134, 0.694, 18.203], [0.22, 1.884, 14.609], [1.467, 3.363, 14.901], [3.081, 7.41, 19.73], [6.637, 10.003, 22.089], [8.39, 9.681, 23.9], [6.69, 2.244, 19.745], [3.137, 4.747, 22.09], [5.902, 2.069, 15.842], [6.484, 7.32, 19.804], [10.134, 10.002, 22.078], [1.38, 3.347, 19.945], [3.132, 2.026, 21.894], [6.522, 5.979, 18.365], [4.887, 0.617, 22.38], [10.137, 8.53, 23.468], [1.385, 0.614, 22.367], [10.126, 2.03, 21.888], [3.185, 0.778, 18.359], [8.726, 6.125, 16.778], [2.528, -0.046, 13.606], [8.385, 1.988, 23.851], [4.887, 5.865, 22.378], [9.002, 8.562, 19.845], [3.139, 8.528, 23.472], [6.647, 7.281, 21.893], [3.141, 7.274, 21.889], [3.139, 9.999, 22.081], [4.881, 4.426, 23.91], [3.124, 3.574, 18.185], [8.324, 3.394, 20.004], [1.387, 7.233, 23.837], [4.948, 0.895, 20.206], [8.372, 9.96, 18.637], [5.017, 10.109, 18.441], [8.397, 7.237, 23.85], [6.636, 4.754, 22.096], [1.246, 9.976, 16.376], [8.385, 0.621, 22.373], [1.386, 5.86, 22.371], [3.223, 2.288, 19.749], [4.88, 1.983, 23.856], [8.424, 0.822, 20.23], [4.892, 7.234, 23.848], [8.386, 4.431, 23.907], [10.136, 4.748, 22.086], [8.193, 6.118, 20.279], [6.642, 8.531, 23.478], [10.133, 3.277, 23.478], [1.388, 9.674, 23.892], [3.391, 4.464, 12.177], [5.045, 3.416, 19.725], [4.776, 6.118, 20.196], [10.042, 3.71, 18.266], [8.161, 7.095, 13.692], [5.96, 0.407, 15.298], [10.363, 7.422, 20.042], [1.361, 0.87, 20.207], [9.197, 8.882, 16.98], [3.067, 7.979, 14.99], [2.937, 8.7, 17.875], [5.934, 5.245, 14.876], [8.532, 2.075, 16.274], [2.056, 8.398, 16.362], [7.579, -0.124, 14.935], [0.759, 7.248, 16.535], [6.727, 0.802, 18.289], [3.352, 1.867, 12.063], [2.909, 8.769, 13.458], [1.421, 8.212, 12.699], [3.185, 2.401, 14.568], [9.601, 0.424, 15.561], [1.298, 4.43, 16.438], [5.032, 4.84, 13.397]]}, "run_times": ["melt and quench of 2 cells with the learned potential PET-MAD, 64 runs (168 atoms): 2,099 to 6,248 s each on 4 vCPUs (AMD EPYC, Intel Xeon).", "r²SCAN relaxation, 127 runs (168 atoms): 336 to 10,335 s each on 16 vCPUs (AMD EPYC, Intel Xeon).", "HSE06 single point, 4 runs (168 atoms): 605 to 1,280 s each on 16 vCPUs (AMD EPYC, Intel Xeon)."]}